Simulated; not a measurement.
{"fragment": "CNH2", "formula": "CH2N", "face": "Ru(0001)", "about": "Part of a network of reactions for the thermal atomic layer deposition of Ru on itself. The slab was cut from the crystal at rev-vdW-DF2's lattice (a = 2.711, c = 4.276 Å), and is 6.4 Å thick, with its lowest 50% of atoms held. In rev-vdW-DF2's tests of this slab with Cl, CO and an adatom, a finer k-mesh than the energies' moved an energy of adsorption by up to 0.01 eV (0.5%), a wider cell (where the site was the same) by 0.01 eV (0.6%), and more held layers by 0.07 eV (3.3%), where the percentages are of those energies' mean size.", "method": "Plane-wave PAW DFT. rev-vdW-DF2 made the structures and vibrations, from starts that learned potentials proposed, and r²SCAN+rVV10, optB88-vdW and RPBE are single points on those structures. optB88-vdW is close kin to rev-vdW-DF2, so their agreement shows little, and RPBE has no dispersion, so it binds large fragments too weakly. A star marks what is adsorbed. Each fragment is alone in its cell on a clean face, where a film that grows is crowded and rough. Energies are electronic, with no zero-point energy unless they say so. The slab is Ru64, with its lowest 32 atoms held, in a cell of 1.02 nm² by 22.5 Å, with a dipole correction. Its k-mesh is 2×2 shifted for structures and 3×3 shifted for energies, which are extrapolated from a Gaussian smearing of 0.2 eV. Each energy had a search for lower electronic states. rev-vdW-DF2's also tested for a magnet, and the other methods have spin only where it found one. Free molecules and solids were relaxed in rev-vdW-DF2 too, in cells and meshes of their own, and each method has one cutoff for them and the slab. Atoms count as bonded within 1.22 times the sum of their covalent radii plus 0.1 Å, and hollows of different stacking aren't told apart. Wavenumbers are with the slab held still, so by the reduced mass the stretch of a bond to one of its atoms is too low, by up to about half where that atom is much the lighter.", "search": "The learned potential PET-MAD relaxed 40 starts, which were made by docking it at random sites. It then tried 16 changes to the lowest. Another learned potential relaxed 96 more starts. DFT relaxed 3 of the proposed structures.", "known_errors": ["Against 9 binding energies of H, O and small molecules on Ru, Rh and Ir, derived from measurements, the mean absolute error was 0.33 eV (29% of the mean size) in rev-vdW-DF2, 0.49 (43%) in r²SCAN+rVV10, 0.33 (29%) in optB88-vdW and 0.29 (25%) in RPBE. In rev-vdW-DF2, all of them were too strong. RPBE's error is mostly that of NH₃ and two alkanes, which it binds too weakly or not at all. In rev-vdW-DF2, 7 differences between them of over 0.2 eV (0.61 on average) were 25% off, and 100% had the right sign. So rev-vdW-DF2 missed our pass mark (0.2 eV and 25%, with differences under 50% off and 85% right in sign). Trends between faces are barely tested. No measured case had a halogen, a precursor or a large ligand, or was on Mo or a compound.", "A random 75 early fragments were searched again, about three times as hard and from another seed. In rev-vdW-DF2 that found a state over 0.1 eV lower (3% of a mean formation energy) in 6 of them, by at most 0.8 eV. The larger ones among them had had about 50 to 65 starts on PET-MAD, where later ones have 112."], "formation_energy_eV": {"reaction": "CH4(g) + NH3(g) → CNH2* + 2.5 H2(g)", "rev-vdW-DF2": 0.45, "r²SCAN+rVV10": 0.5, "optB88-vdW": 0.54, "RPBE": 1.31, "range": "0.86 eV, 123% of their mean size (0.09 eV without RPBE)", "signs": "agree"}, "in_rev-vdW-DF2": {"bonded": "C to 3 Ru; N to 1 Ru", "bonds_to_the_slab_Å": {"C1–Ru(s)": [1.99, 1.99, 2.08], "N2–Ru(s)": [2.27]}, "own_bonds_Å": {"C1–N2": 1.4, "N2–H3": 1.02, "N2–H4": 1.02}, "bader_charge_e": -0.36, "bader_charges_e": {"C1": -0.1, "N2": -1.07, "H3": 0.41, "H4": 0.41}, "work_function_eV": {"clean": 5.3, "with_it": 4.55}, "d_band_centre_of_the_bonded_atoms_when_clean_eV": -1.46, "largest_move_of_a_slab_atom_Å": 0.13, "wavenumbers_cm-1": "190 195 357 453 499 597 708 1075 1169 1541 3339 3448", "poses_and_their_eV_above_it_on_the_structures_mesh": [["C to 3 Ru; N to 1 Ru", 0.0], ["C to 3 Ru; N to 1 Ru", 0.03], ["C to 3 Ru; N to 1 Ru", 0.34]], "structure_Å": "C1 0.00 0.00 1.23; N2 -0.85 -0.49 2.22; H3 -0.56 -1.32 2.74; H4 -1.42 0.17 2.75; Ru(s) -1.49 -0.86 0.06; Ru(s) 1.37 -0.88 0.08; Ru(s) -0.08 1.63 0.08"}, "run_times": ["a search for a fragment's poses with the learned potential PET-MAD (68 atoms): 105 s on 16 vCPUs (AMD EPYC).", "relaxations with a learned potential, and not DFT (68 atoms): 11 s on one shared H100.", "rev-vdW-DF2 relaxation of a slab, 4 runs (64 to 68 atoms): 29 to 100 s each on 16 vCPUs (AMD EPYC).", "rev-vdW-DF2 single point on a slab, with a search for lower electronic states, 3 runs (64 to 68 atoms): 16 to 310 s each on 16 vCPUs (AMD EPYC).", "r²SCAN+rVV10 single point on a slab, with a search for lower electronic states, 2 runs (64 to 68 atoms): 117 to 130 s each on 16 vCPUs (AMD EPYC).", "optB88-vdW single point on a slab, with a search for lower electronic states, 2 runs (64 to 68 atoms): 32 to 35 s each on 16 vCPUs (AMD EPYC).", "RPBE single point on a slab, with a search for lower electronic states, 2 runs (64 to 68 atoms): 24 to 31 s each on 16 vCPUs (AMD EPYC).", "rev-vdW-DF2 force constants of an adsorbate by finite differences in the DFT code (68 atoms): 250 s on 16 vCPUs (AMD EPYC)."]}